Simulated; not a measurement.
{"formula": "SrRuIrO6", "space_group": "P312", "property": "lattice thermal conductivity", "of": {"temperature_K": 600}, "method": {"name": "the phonons' Boltzmann equation with three-phonon, four-phonon and isotope scattering but none by spins, and wave-like tunnelling between branches, on forces from r²SCAN", "program": "The DFT code, phono3py 4.13 and FourPhonon 1.3, with our own scripts for the force constants (and the DFT code for the ground state's spin–orbit coupling)", "known_error": "In our test of r²SCAN near 300 K on 44 crystals that are bonded in three dimensions, it lay typically 13% above single crystals' measured values and 50% above polycrystals', and one in ten was off by a factor of 2. None of those was a metal or a magnet, or held hydrogen."}, "notes": ["The crystal is taken as perfectly ordered, and any mixing of its elements on one kind of site, as in a solid solution, would usually lower the conductivity, and greatly if their masses differ widely.", "The conductivity is a mean over directions, for the perfect lattice as it is at 0 K, whether or not that survives to this temperature.", "The force constants were fitted to the forces in 78 randomly displaced supercells, with Born charges found by perturbation theory with PBEsol+U, on the crystal as relaxed in that, with a U of 2.5 eV on Ir and 3.5 eV on Ru.", "The forces are those of the antiferromagnetic state that was calculated, at 0 K. Heat that the spins carry is left out, and so is their scattering of phonons. That scattering would lower the lattice's part, above all where the spins are disordered. In our test at 300 K, MnF₂, MnO and MnTe, and NiO and Fe₂O₃ with a U, came out at 0.7 to 1.4 times their measured conductivities, but Cr₂O₃ at 3.4 times.", "The strongest bonds set the cubic forces' share, which says little of a loosely held atom.", "The carriers' medians are weighted by the heat that each mode carries, and that of the free path needn't be the product of the other two. These medians follow whichever modes still carry the heat, so more scattering can raise them.", "The carriers' speed along a direction is only its part that way, and the figures that name no direction are of the mean.", "Branches are counted from the lowest at each wavevector.", "The phonons' mesh has 1,331 wavevectors, and a listed mode's share of the heat is that of all its equivalent wavevectors together. The modes nearest Γ also stand for the longer waves that the mesh misses, so their shares, and those of the lowest frequencies, depend on the mesh.", "Tunnelling between branches is in the conductivity, and is left out of the shares of the heat and of the medians.", "The heat capacity and the diffusivity too are the vibrations' alone.", "Wavevectors q are in the reciprocal axes of the conventional cell.", "The values leave out spin–orbit coupling.", "The remaining notes are on the crystal's structure and ground state.", "The ground state's two gaps alone don't show whether spin–orbit coupling has inverted the bands.", "With spin–orbit coupling a gap in r²SCAN is usually too narrow, unless the bands are inverted, so it needn't be nearer the real one than the gap without.", "The magnetic orders were compared without spin–orbit coupling, which is strong on Ru and Ir, and can change which is lowest.", "r²SCAN can choose the wrong magnetic order, or give one to a crystal that really has none."], "caution": "The crystal's structure or ground state is in some doubt; see the notes after the results.", "values": {"conductivity_W_per_m_K": 2.9, "conductivity_by_axis_W_per_m_K": {"a": 3.5, "b": 3.5, "c": 1.7}, "isotopically_pure_conductivity_W_per_m_K": 2.9, "conductivity_in_100_nm_grains_W_per_m_K": 2.4, "conductivity_by_axis_within_one_100_nm_grain_W_per_m_K": {"a": 2.9, "b": 2.9, "c": 1.4}, "frequency_below_which_heat_is_carried_in_100_nm_grains_cm-1": {"50%": 67, "90%": 201}, "percent_of_heat_by_the_lowest_three_branches_in_100_nm_grains": 77, "lattice_thermal_diffusivity_mm2_per_s": 1.0, "isochoric_heat_capacity_MJ_per_m3_K": 2.77, "heat_carriers": {"median_free_path_nm": null, "median_speed_km_per_s": 2.3, "median_lifetime_ps": null, "percent_of_heat_capacity_that_carries_half_the_heat": null}, "heat_carriers_along_the_best_direction": {"median_speed_km_per_s": 1.9, "median_lifetime_ps": null, "percent_of_heat_capacity_that_carries_half_the_heat": null}, "heat_carriers_along_the_worst_direction": {"median_speed_km_per_s": 1.6, "median_lifetime_ps": null, "percent_of_heat_capacity_that_carries_half_the_heat": null}, "frequency_below_which_heat_is_carried_cm-1": {"50%": 62, "90%": 168}, "percent_of_heat_by_frequency_cm-1": {"0 to 50": 38, "50 to 100": 41, "100 to 150": 8, "150 to 200": 5, "200 to 250": 1, "250 to 300": 3, "over 300": 4}, "percent_of_heat_by_branch": {"1": 23, "2": 25, "3": 33, "4": 1, "5": 2, "6": 3, "7 to 27": 14}, "modes_that_carry_the_most_heat": [{"branch": 3, "at": "q = (1/11, 0, 0)", "equivalent_wavevectors": 6, "frequency_cm-1": 40, "speed_km_per_s": 5.9, "lifetime_ps": null, "percent_of_heat": null}, {"branch": 3, "at": "q = (1/11, 0, 1/11)", "equivalent_wavevectors": 12, "frequency_cm-1": 45, "speed_km_per_s": 5.3, "lifetime_ps": null, "percent_of_heat": null}, {"branch": 2, "at": "q = (1/11, 0, 1/11)", "equivalent_wavevectors": 12, "frequency_cm-1": 22, "speed_km_per_s": 2.8, "lifetime_ps": null, "percent_of_heat": null}, {"branch": 3, "at": "q = (0, 0, 1/11)", "equivalent_wavevectors": 2, "frequency_cm-1": 23, "speed_km_per_s": 3.8, "lifetime_ps": null, "percent_of_heat": null}, {"branch": 1, "at": "q = (1/11, 0, 1/11)", "equivalent_wavevectors": 12, "frequency_cm-1": 20, "speed_km_per_s": 2.6, "lifetime_ps": null, "percent_of_heat": null}, {"branch": 3, "at": "q = (1/11, 1/11, 0)", "equivalent_wavevectors": 6, "frequency_cm-1": 67, "speed_km_per_s": 5.5, "lifetime_ps": null, "percent_of_heat": null}, {"branch": 3, "at": "q = (2/11, 0, 1/11)", "equivalent_wavevectors": 12, "frequency_cm-1": 79, "speed_km_per_s": 5.0, "lifetime_ps": null, "percent_of_heat": null}, {"branch": 3, "at": "q = (1/11, 0, 2/11)", "equivalent_wavevectors": 12, "frequency_cm-1": 56, "speed_km_per_s": 4.1, "lifetime_ps": null, "percent_of_heat": null}], "heat_capacity_weighted_anharmonic_linewidth_percent_of_frequency": 3.8, "cubic_forces_at_classical_thermal_displacements_percent_of_harmonic": 25, "four_phonon_percent_of_heat_carrying_phonons_scattering": 10, "tunnelling_percent_of_conductivity": 11}, "structure": {"cell": {"a": 5.259, "c": 5.211}, "sites": [["Sr", "1a", 0, 0, 0], ["Ru", "1d", "1/3", "2/3", 0.5], ["Ir", "1f", "2/3", "1/3", 0.5], ["O", "6l", 0.0018, 0.3832, 0.7017]], "relaxed_in": "r²SCAN", "starting_structure": "a calculated one from the Alexandria database"}, "ground_state": {"method": "r²SCAN", "program": "The DFT code, and the DFT code for spin–orbit coupling, in r²SCAN's locally collinear form", "energy_above_hull_meV_per_atom": 14, "magnetic_order": "antiferromagnetic"}, "notes_on_the_results": {"notes": ["In a piezoelectric crystal single modes' lifetimes are sensitive to the dynamical quadrupoles, which are left out. So the listed modes have no lifetimes or shares of the heat, and only the speed is given for the carriers.", "The conductivity would be 11% higher without four-phonon scattering, and unchanged in the relaxation-time approximation.", "Our own correction for the longest sound waves, which phono3py's mesh samples poorly, gives 8% of the conductivity.", "The grains' walls are taken to scatter every phonon. The conductivity in grains includes 0.31 W/(m K) of tunnelling, which was calculated again with the walls' scattering added to the modes' widths. The values by axis within one grain include tunnelling.", "Tunnelling isn't calculated again for the mean values without four-phonon scattering and with one isotope of each element, but is held at 0.31 W/(m K).", "By the fitted force constants, the lowest optical mode at Γ is 120 cm⁻¹, moving the atoms mostly along c, with 67% of its kinetic energy on Sr, 22% on O and 11% on Ir; and the lowest mode of the waves that double the cell, at L, is 45 cm⁻¹, moving the atoms mostly perpendicular to c, with 36% of its kinetic energy on Ir, 29% on Sr, 18% on Ru and 17% on O. A mode can be low because its atoms are heavy, so these shares needn't show which atom is held most loosely.", "A separate calculation of its harmonic spectrum, by frozen waves, found no imaginary mode at its own wavevectors.", "The remaining notes are on the crystal's structure and ground state.", "Without a U, the gap in r²SCAN of a compound with moments on an open d shell can be several times too narrow.", "The two runs' gaps are 0.14 eV with the coupling and 0.49 eV without it. The gap with the coupling is given as it stands, so its difference from the ground state's own gap includes the change of PAW data.", "With spin–orbit coupling, Ir's spin density can point many ways within each atom, and r²SCAN has no unique form for that. The run with it takes the locally collinear form, which follows the spin's direction at each point. The gap and Ir's spin can depend strongly on that choice, and on the code. The projected form, which is the DFT code's default and takes only the spin along one axis, tends to give narrower gaps, and the multicollinear form wider ones. None is known to be the most accurate."]}, "run_times": {"this_property": ["Drawing of randomly displaced supercells: 1 s on 4 vCPUs (AMD EPYC).", "r²SCAN single point, 82 runs (spin-polarised): from 49 s (54 atoms, 3×3×3 k-mesh) to 4.3 min (90 atoms, 36 k-points) on 16 vCPUs (AMD EPYC), summing to 2.7 h.", "PBEsol+U single point, 6 runs (18 atoms, spin-polarised): from 9 s (32 k-points, light settings) to 28 s (192 k-points) on 4 vCPUs (AMD EPYC), summing to 94 s.", "PBEsol+U search for the lowest filling of the orbitals, 2 runs (18 atoms, 12 k-points, spin-polarised, light settings): 6 to 12 s each on 4 vCPUs (AMD EPYC).", "PBEsol+U relaxation (18 atoms, 75 k-points, spin-polarised, 6 steps): 9 s on 16 vCPUs (AMD EPYC).", "PBEsol+U single point with band energies (18 atoms, 196 k-points, bands at 73 k-points, spin-polarised): 23 s on 16 vCPUs (AMD EPYC).", "PBEsol+U single point with band energies (18 atoms, 196 k-points, bands at 9 k-points, spin-polarised): 29 s on 4 vCPUs (AMD EPYC).", "PBEsol+U DFPT permittivity and Born charges with their ground state (18 atoms, 196 k-points, further k-points of its own for the field's response, spin-polarised): 57 s on 16 vCPUs (AMD EPYC).", "phono3py and FourPhonon, phonon Boltzmann transport with three-phonon scattering and randomly sampled four-phonon processes, after a fit of force constants to given forces (9 atoms, 1,331 three-phonon q-points): 4.9 min on 16 vCPUs (AMD EPYC).", "Together these used 45 vCPU-hours."]}}